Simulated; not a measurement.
{"formula": "BaMnAl4", "space_group": "Pmma", "property": "electric field gradients and quadrupole couplings", "method": {"name": "r²SCAN", "program": "dft", "known_error": "In our tests on 74 crystals, none a known magnet or with a U, 83 quadrupole couplings lay typically 10% from the measured ones, but small ones can be far off, and in four salts with nearly degenerate d orbitals Fe's Mössbauer splittings were mostly 1.6 to 3 times too large."}, "notes": ["The gradients are for atoms at rest. Vzz is the tensor's principal value of largest size. A coupling is the size of eQVzz/h, for the isotope's tabulated quadrupole moment Q (Stone, IAEA, INDC(NDS)-0833, 2021). A site's number counts its element's sites in the structure's order.", "The gradients are those of the magnetic state, whose order, uneven filling of the orbitals or slight distortion can give a site a gradient or an asymmetry that the structure's symmetry forbids. Where it makes a site's atoms differ, the largest is given. An NQR line leaves out the hyperfine field of that order, which would split it.", "The remaining notes are on the crystal's structure and ground state.", "r²SCAN can give a metal moments that are too large, or that the real one lacks, and can choose the wrong order."], "caution": "Some of these results are doubtful; see the notes after them.", "structure": {"cell": {"a": 8.015, "b": 4.068, "c": 7.995}, "sites": [["Ba", "2e", 0.25, 0, 0.4033], ["Mn", "2e", 0.25, 0, 0.8228], ["Al", "2a", 0, 0, 0], ["Al", "2f", 0.25, 0.5, 0.0507], ["Al", "4j", 0.0605, 0.5, 0.7617]], "relaxed_in": "r²SCAN", "starting_structure": "a calculated one from the Alexandria database"}, "values": {"sites": {"Ba": {"Vzz_1e21_V_per_m2": -3.4, "asymmetry": 0.71, "isotope": "137Ba", "quadrupole_coupling_size_MHz": 19.4, "highest_NQR_line_MHz": 10.5}, "Mn": {"Vzz_1e21_V_per_m2": 4.54, "asymmetry": 0.8, "isotope": "55Mn", "quadrupole_coupling_size_MHz": 36.2, "highest_NQR_line_MHz": 9.89}, "Al1": {"Vzz_1e21_V_per_m2": -4.07, "asymmetry": 0.31, "Vzz_axis": "towards a neighbouring Mn", "isotope": "27Al", "quadrupole_coupling_size_MHz": 14.4, "highest_NQR_line_MHz": 4.25}, "Al2": {"Vzz_1e21_V_per_m2": -0.87, "asymmetry": 0.87, "Vzz_axis": "along c", "isotope": "27Al", "quadrupole_coupling_size_MHz": 3.09, "highest_NQR_line_MHz": 0.835}, "Al3": {"Vzz_1e21_V_per_m2": 1.71, "asymmetry": 0.7, "Vzz_axis": "at 86° to its shortest bond (to Mn)", "isotope": "27Al", "quadrupole_coupling_size_MHz": 6.07, "highest_NQR_line_MHz": 1.69}}}, "ground_state": {"method": "r²SCAN", "program": "dft", "energy_above_hull_meV_per_atom": 80, "magnetic_order": "antiferromagnetic"}, "notes_on_the_results": {"notes": ["By Löwdin's projections, Al1's p orbital along the axis of Vzz holds 0.87 electrons, and the two across it 0.66 each on average; Al2's p orbital along the axis of Vzz holds 0.78 electrons, and the two across it 0.73 each on average; Al3's p orbital along the axis of Vzz holds 0.69 electrons, and the two across it 0.75 each on average. These counts move charge from anions to cations, so they compare only between sites with like neighbours, and to about 0.03 electron. In our tests such counts followed large changes of a gradient, but not always those of about 10%.", "At Ba and Mn, a coarser mesh of k-points may change the gradient by up to a quarter, or by 0.04 × 10²¹ V/m² where it is small.", "Where the asymmetry is near 1, Vzz's sign and axis say little."]}, "run_times": {"this_property": ["r²SCAN single point with electric field gradients, 2 runs (24 atoms, spin-polarised): 24 s (180 k-points) and 60 s (360 k-points) on 16 vCPUs.", "r²SCAN single point (24 atoms, 180 k-points, spin-polarised): 50 s on 16 vCPUs (Intel Xeon).", "Together these used 36 vCPU-minutes."]}}